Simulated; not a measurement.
{"property": "core-level binding energies and their shifts (XPS)", "surface": "hydroxylated monoclinic HfO₂(-111), with 2.3 terminal OH, 2.3 bridging OH and 2.3 H₂O per nm²", "species": "Si2Cl6 (hexachlorodisilane), after a reaction on the surface. It is split into Cl4Si2 (bonded to the surface's O) and 2 × Cl (bonded to the surface's Hf). Within the adsorbate 2 Si–Cl bonds opened. Within the slab 1 Hf–O and 1 O–H bonds opened and 1 O–H bond formed.", "structure_from": "r²SCAN+rVV10 in our DFT code relaxed it, after a search with a learned potential. That search was for the whole adsorbate and met this product on the way, so other products may lie lower, and the barrier to it wasn't calculated. In that functional it lies at -2.70 eV from the clean slab and the free adsorbate.", "series": ["Core levels of the products of the adsorption of Si2Cl6 on monoclinic HfO₂(-111), changing how the surface is ended"], "slab": "The slab was cut from the bulk crystal, with 3 trilayers, of which the lowest is held. Water was partly split on it, at places that were sought with the learned potential PET-MAD and ranked in r²SCAN+rVV10. Its back has the same ending, which is held too. Here its cell has 24 H, 84 O, 36 Hf, 2 Si and 6 Cl in all, on 1.31 nm², which makes 0.76 of the added species per nm².", "definition": "A binding energy is the energy that takes one electron out of that atom's core shell, with the other electrons relaxed and the nuclei held, as in the main line of an X-ray photoelectron spectrum (XPS). It counts from the clean face's vacuum level, with the substrate's own lines held where they are on the clean face, as spectra are aligned in practice. A measured spectrum counts from the sample's Fermi level, and so lies several eV lower, so it's the distances between the lines here, the substrate's included, that compare with one. A shift is this line less the other, so that a positive one is a higher binding energy. Its initial-state part is the change in the depth of the shell's Kohn–Sham level without a hole, and its final-state part is the rest, which is negative where the hole is better screened. Satellites, multiplets and vibrations are left out.", "method": "Plane-wave PAW DFT in VASP 6.6.1, in r²SCAN, HSE06 and PBEsol, all on that one structure, with a cutoff of 450 eV, real-space projectors, Gaussian smearing of 0.05 eV, the Γ point, and the Coulomb kernel cut off across the vacuum. The PAW files are H, O, Hf_sv_GW, Si_GW and Cl_GW. Each energy is the difference of two self-consistent total energies, with and without the hole (ΔSCF). The hole is spherical and has no spin, and the rest of the core is frozen. The runs have no spin. The electron leaves the slab. Our own classical correction turns the thin slab, with a hole in every cell, into a thick solid with one hole. It treats the hole as a charge in a layered dielectric (after Komsa and Pasquarello, Phys. Rev. Lett. 110, 095505, 2013), whose permittivity is the slab's own answer to a field in r²SCAN. With a hole the bands' fillings are held, with few or no empty bands, so VASP's warnings of too few bands and of their order are expected. The energy is minimised until a step gains under 3 meV, or for at most 16 steps (twice, if those still gain over 30), in PBEsol from the ground state's orbitals, and then in each other functional from the last one's. That aims at the state which grows out of the ground state, though where the hole pulls an empty level down, electrons can drift into it. Charges are Bader's, from critic2, and count the hole's own. They're only a rough guide to a shift, since a hole makes its atom's basin swell, and the border between two atoms of one element moves easily. So a species' gain of Bader electrons overstates what the hole draws from the slab, most of all where its atom is bonded to the surface. A bond here is a distance within about 0.4 Å of the sum of two covalent radii.", "scale": "The calculation gives only differences, so each functional is made to match one measured line of each element, which no shift depends on: Si 2p3/2 at 107.1 eV in SiH4 gas (our estimate from the 107.3 eV that Ozaki et al., 2016 give for Si 2p, which we take for the doublet's centre); Cl 2p3/2 at 207.39 eV in HCl gas (as given by Beach, 1985); Hf 4f7/2 at 14.2 eV from the Fermi level in hafnium (as given by the X-Ray Data Booklet), with HSE06 made to match r²SCAN on HfCl4 gas instead; O 1s at 539.9 eV in H2O gas (as given by Ozaki et al., 2016). ", "known_errors": "Our lab check was on OH, water and small molecules on oxides, half of them on TiO₂. r²SCAN missed 14 measured shifts between two lines of one element in one sample by 0.30 eV on average, or 11% of their mean size (HSE06 by 0.31 eV and PBEsol by 0.29 eV), and by 1.1 at most, and had the right sign in 14 of the 14 of 0.2 eV or more. It missed 4 distances between lines of unlike elements by 0.34 eV on average, or 0.16% (HSE06 by 0.26 eV and PBEsol by 0.53 eV), and by 0.5 at most. That met our own marks. It had no case like this one, with such a species on this sort of substrate, so these values' errors may be larger. A transition metal's own line in a compound is less sure: r²SCAN missed 6 measured shifts of Ti, Cr, Fe and Co between gases by 0.45 eV on average, or 18% (HSE06 by 0.30 eV). The scale of Hf is set in a metallic crystal, and carries over to other materials less well. On such scales r²SCAN's binding energies of gases were off from measurements by -0.1 to +0.1 eV for Sn, -1.2 to -0.3 eV for Ti, -1.1 to -0.3 eV for Cr, +0.3 to +0.4 eV for Fe and +0.2 to +0.9 eV for Co (at most 0.3%), and no other element was tested. A distance between such a line and another element's has that error too, and shifts between like compounds should be surer. On the molecules by which we chose the PAW files, r²SCAN's shifts differed on average from those of all-electron PySCF, whose whole core relaxes, by 0.18 eV for Si (7%; 6 molecules; 0.11 eV in the final-state part alone), 0.09 eV for Cl (3%; 7 molecules; 0.03 eV in the final-state part alone), 0.04 eV for Hf (2%; 3 molecules; 0.25 eV in the final-state part alone) and 0.03 eV for O (2%; 8 molecules; 0.05 eV in the final-state part alone). In tests on a few insulators and semiconductors, a line moved by 0.03 eV on average and 0.16 at most with the holes twice as far apart, at the same coverage (21 holes, in PBEsol); by 0.03 eV on average and 0.10 at most with a thicker slab (9 holes, in PBEsol); by 0.01 eV on average and 0.08 at most with a finer k-mesh (15 holes, in PBEsol); by 0.03 eV on average and 0.13 at most with a cutoff of 600 eV and exact projectors (9 holes, in r²SCAN). Between our thin slabs of one compound, the distance of the substrate's own lines from each other varies by up to about 0.4 eV (0.7 in SrTiO₃). No shift of a surface species from a free molecule was checked against measurements, and such a one also has the error of the face's vacuum level. The lines are for this coverage, and include the field of the species in the other cells. In three PBEsol tests outside metals, a quarter of the coverage moved a line by 0.14 to 0.37 eV, or 14 to 27% of the species' change to the vacuum level. A line also depends on its structure: bonds 0.02 Å shorter moved one molecule's Hf 4f by 0.22 eV.", "not_calculated": "The lines of 1 further sort of atom in or beside the species.", "substrate": {"about": "Its own lines are of a hole on one atom near the clean slab's middle, which is only 5 Å under its outermost atoms, moved by their initial-state shifts to the mean of that element's atoms there.", "binding_energy_eV": {"Hf 4f7/2": {"r²SCAN": 20.85, "HSE06": 20.83, "PBEsol": 20.5}, "O 1s": {"r²SCAN": 534.74, "HSE06": 534.72, "PBEsol": 534.89}}, "standard_deviation_of_those_atoms'_levels_in_r²SCAN_eV": {"Hf": 0.04, "O": 0.27}, "electronic_permittivity_in_the_slab's_middle_in_r²SCAN": 4.5, "change_of_the_vacuum_level_from_the_clean_face's_in_r²SCAN_eV": 0.85}, "lines": [{"line": "Si 2p3/2", "atom": "Si1", "which_is": "Si in Cl4Si2, bonded to Cl and Si, and to 2 O of the surface", "atoms_like_it_with_itself": 1, "bond_lengths_ang": {"Cl": [2.07], "Si": [2.37], "surface O": [1.66, 1.74]}, "height_over_the_clean_face's_outermost_heavy_atom_ang": 0.4, "binding_energy_eV": {"r²SCAN": 107.18, "HSE06": 107.31, "PBEsol": 107.02}, "shifts": [{"from": "free Si2Cl6's Si bonded to 3 Cl and Si", "eV": {"r²SCAN": -2.0, "HSE06": -1.98, "PBEsol": -2.03}, "initial-state_part_in_r²SCAN_eV": -0.96, "final-state_part_in_r²SCAN_eV": -1.04}], "in_r²SCAN": {"bader_charge_without_and_with_the_hole_e": [2.42, 1.8], "species'_gain_of_bader_electrons_with_the_hole": 0.42, "correction_for_the_hole's_images_already_included_eV": 2.77}}, {"line": "Cl 2p3/2", "atom": "Cl2", "which_is": "Cl, bonded to Hf of the surface", "atoms_like_it_with_itself": 1, "bond_lengths_ang": {"surface Hf": [2.56]}, "hydrogen_bonds": ["accepted from O, 2.48 Å from the H"], "height_over_the_clean_face's_outermost_heavy_atom_ang": 0.6, "binding_energy_eV": {"r²SCAN": 202.64, "HSE06": 202.61, "PBEsol": 202.72}, "shifts": [{"from": "free Si2Cl6's Cl bonded to Si", "eV": {"r²SCAN": -3.82, "HSE06": -3.85, "PBEsol": -3.7}, "initial-state_part_in_r²SCAN_eV": -2.55, "final-state_part_in_r²SCAN_eV": -1.27}], "in_r²SCAN": {"bader_charge_without_and_with_the_hole_e": [-0.73, 0.03], "species'_gain_of_bader_electrons_with_the_hole": 0.19, "correction_for_the_hole's_images_already_included_eV": 2.67}}, {"line": "Cl 2p3/2", "atom": "Cl3", "which_is": "Cl, bonded to Hf of the surface", "atoms_like_it_with_itself": 1, "bond_lengths_ang": {"surface Hf": [2.6]}, "hydrogen_bonds": ["accepted from O, 2.18 Å from the H"], "height_over_the_clean_face's_outermost_heavy_atom_ang": 0.7, "binding_energy_eV": {"r²SCAN": 203.16, "HSE06": 203.16, "PBEsol": 203.23}, "shifts": [{"from": "free Si2Cl6's Cl bonded to Si", "eV": {"r²SCAN": -3.3, "HSE06": -3.31, "PBEsol": -3.2}, "initial-state_part_in_r²SCAN_eV": -1.77, "final-state_part_in_r²SCAN_eV": -1.53}], "in_r²SCAN": {"bader_charge_without_and_with_the_hole_e": [-0.68, 0.01], "species'_gain_of_bader_electrons_with_the_hole": 0.21, "correction_for_the_hole's_images_already_included_eV": 2.72}}, {"line": "Si 2p3/2", "atom": "Si4", "which_is": "Si in Cl4Si2, bonded to 3 Cl and Si", "atoms_like_it_with_itself": 1, "bond_lengths_ang": {"Cl": [2.04, 2.05, 2.08], "Si": [2.37]}, "height_over_the_clean_face's_outermost_heavy_atom_ang": 1.7, "binding_energy_eV": {"r²SCAN": 107.4, "HSE06": 107.54, "PBEsol": 107.26}, "shifts": [{"from": "free Si2Cl6's Si bonded to 3 Cl and Si", "eV": {"r²SCAN": -1.78, "HSE06": -1.76, "PBEsol": -1.79}, "initial-state_part_in_r²SCAN_eV": -0.75, "final-state_part_in_r²SCAN_eV": -1.03}], "in_r²SCAN": {"bader_charge_without_and_with_the_hole_e": [2.06, 1.37], "species'_gain_of_bader_electrons_with_the_hole": 0.18, "correction_for_the_hole's_images_already_included_eV": 2.91}}, {"line": "Cl 2p3/2", "atom": "Cl5", "which_is": "Cl in Cl4Si2, bonded to Si", "atoms_like_it_with_itself": 4, "bond_lengths_ang": {"Si": [2.05]}, "height_over_the_clean_face's_outermost_heavy_atom_ang": 3.5, "binding_energy_eV": {"r²SCAN": 204.51, "HSE06": 204.51, "PBEsol": 204.47}, "shifts": [{"from": "free Si2Cl6's Cl bonded to Si", "eV": {"r²SCAN": -1.95, "HSE06": -1.95, "PBEsol": -1.95}, "initial-state_part_in_r²SCAN_eV": -1.01, "final-state_part_in_r²SCAN_eV": -0.94}], "in_r²SCAN": {"bader_charge_without_and_with_the_hole_e": [-0.73, 0.02], "species'_gain_of_bader_electrons_with_the_hole": 0.15, "range_of_the_like_atoms'_initial-state_shifts_from_this_one_eV": [-0.13, 0.33], "correction_for_the_hole's_images_already_included_eV": 3.06}}, {"line": "Hf 4f7/2", "atom": "Hf6", "which_is": "surface Hf bonded to 6 O, and to Cl of the species", "atoms_like_it_with_itself": 2, "bond_lengths_ang": {"O": [2.08, 2.08, 2.13, 2.16, 2.19, 2.2], "species Cl": [2.56]}, "height_over_the_clean_face's_outermost_heavy_atom_ang": -1.9, "binding_energy_eV": {"r²SCAN": 20.95, "HSE06": 20.92, "PBEsol": 20.59}, "shifts": [{"from": "the substrate's own line", "eV": {"r²SCAN": 0.09, "HSE06": 0.09, "PBEsol": 0.09}, "initial-state_part_in_r²SCAN_eV": 0.03, "final-state_part_in_r²SCAN_eV": 0.06}], "in_r²SCAN": {"bader_charge_without_and_with_the_hole_e": [2.65, 2.78], "range_of_the_like_atoms'_initial-state_shifts_from_this_one_eV": [0.0, 0.2], "correction_for_the_hole's_images_already_included_eV": 2.49}}, {"line": "O 1s", "atom": "O7", "which_is": "surface O bonded to 2 Hf, and to Si of the species", "atoms_like_it_with_itself": 1, "bond_lengths_ang": {"Hf": [2.23, 2.43], "species Si": [1.66]}, "height_over_the_clean_face's_outermost_heavy_atom_ang": -1.2, "binding_energy_eV": {"r²SCAN": 535.87, "HSE06": 535.87, "PBEsol": 535.91}, "shifts": [{"from": "the substrate's own line", "eV": {"r²SCAN": 1.13, "HSE06": 1.14, "PBEsol": 1.03}, "initial-state_part_in_r²SCAN_eV": 0.78, "final-state_part_in_r²SCAN_eV": 0.35}], "in_r²SCAN": {"bader_charge_without_and_with_the_hole_e": [-1.52, -0.9], "correction_for_the_hole's_images_already_included_eV": 2.6}}, {"line": "O 1s", "atom": "O8", "which_is": "surface O bonded to 2 H and Hf", "atoms_like_it_with_itself": 1, "bond_lengths_ang": {"H": [0.97, 0.98], "Hf": [2.28]}, "hydrogen_bonds": ["donated to O, 1.89 Å from the H", "donated to Cl, 2.45 Å from the H"], "height_over_the_clean_face's_outermost_heavy_atom_ang": -0.3, "binding_energy_eV": {"r²SCAN": 538.62, "HSE06": 538.63, "PBEsol": 538.48}, "shifts": [{"from": "the substrate's own line", "eV": {"r²SCAN": 3.89, "HSE06": 3.91, "PBEsol": 3.59}, "initial-state_part_in_r²SCAN_eV": 2.12, "final-state_part_in_r²SCAN_eV": 1.77}], "in_r²SCAN": {"bader_charge_without_and_with_the_hole_e": [-1.3, -0.88], "correction_for_the_hole's_images_already_included_eV": 2.63}}, {"line": "O 1s", "atom": "O9", "which_is": "surface O bonded to H and Hf, and to Si of the species", "atoms_like_it_with_itself": 1, "bond_lengths_ang": {"H": [0.98], "Hf": [2.35], "species Si": [1.74]}, "hydrogen_bonds": ["accepted from O, 1.89 Å from the H", "donated to Cl, 2.48 Å from the H"], "height_over_the_clean_face's_outermost_heavy_atom_ang": 0.1, "binding_energy_eV": {"r²SCAN": 537.32, "HSE06": 537.3, "PBEsol": 537.29}, "shifts": [{"from": "the substrate's own line", "eV": {"r²SCAN": 2.58, "HSE06": 2.57, "PBEsol": 2.4}, "initial-state_part_in_r²SCAN_eV": 1.53, "final-state_part_in_r²SCAN_eV": 1.05}], "in_r²SCAN": {"bader_charge_without_and_with_the_hole_e": [-1.47, -0.92], "correction_for_the_hole's_images_already_included_eV": 2.69}}], "agreement_of_the_functionals": {"shifts_whose_sign_they_agree_on": 8, "shifts_whose_sign_they_disagree_on": 0, "other_shifts_within_0.1_eV_of_zero_in_one_or_more": 1, "their_mean_span": "0.10 eV, or 5% of the shifts' mean size"}, "clean_face's_top_atoms'_binding_energies_in_r²SCAN_eV": ["O bonded to 2 H and Hf, 0.0 Å deep: 537.98", "Hf bonded to 6 O, 2.1 Å deep: 21.13", "O bonded to H and Hf, 0.3 Å deep: 535.97", "O bonded to H and 2 Hf, 1.0 Å deep: 536.33", "Hf bonded to 7 O, 2.6 Å deep: 21.05", "O bonded to 3 Hf, 1.7 Å deep: 534.41", "O bonded to 4 Hf, 3.0 Å deep: 535.10", "O bonded to 3 Hf, 2.3 Å deep: 534.28"], "structure": {"about": "In Å, with z along the outward normal. The atoms with lines are numbered, and the rest of the species and the slab's nearest atoms follow.", "cell_ang": [[11.87, 0.0, 0.0], [-4.945, 11.033, 0.0], [0.0, 0.0, 25.0]], "atoms": ["Si1 0.00 0.00 0.00", "Cl2 -0.78 -4.77 0.23", "Cl3 -0.27 2.57 0.25", "Si4 1.94 0.30 1.33", "Cl5 1.48 -0.64 3.09", "Hf6 -0.41 -4.90 -2.30", "O7 -0.39 0.37 -1.57", "O8 2.60 -3.28 -0.66", "O9 0.28 -1.69 -0.34", "Cl 2.64 2.16 1.79", "Cl 3.64 -0.70 0.65", "Cl -1.58 -0.28 1.32", "H 3.31 -3.01 -0.07", "H -0.31 -2.34 0.09", "H 1.79 -2.83 -0.35", "O 0.66 -5.68 -3.91", "O 0.92 -3.33 -2.61", "O -1.37 -6.80 -2.23", "O -2.14 -4.81 -3.60", "H -2.23 1.76 -0.23", "O 1.33 -5.92 -1.46", "O -1.51 -3.01 -2.02", "Hf -0.18 -1.58 -2.64", "Hf 2.89 -2.76 -2.86", "Hf 0.32 2.58 -2.28", "H 1.71 -5.56 -0.65", "H -2.89 -6.24 -0.19", "H 2.61 2.30 -0.86", "O 4.86 -3.05 -2.08", "O 1.85 -0.96 -2.56", "O -2.18 -0.91 -3.34", "Hf -2.86 0.99 -2.78", "O 2.10 1.67 -1.39", "O -2.92 1.43 -0.82", "O -0.83 4.36 -2.02", "O 1.20 1.49 -3.82"]}, "run_times": ["the ground state of a slab in VASP, in PBEsol and then r²SCAN and then HSE06, with its answer to a field (152 atoms): 3,132 s on 16 vCPUs (Intel Xeon).", "a core hole of a slab in VASP, in PBEsol and then r²SCAN and then HSE06, 9 runs (152 atoms): 2,002 to 4,374 s each on 16 vCPUs (AMD EPYC, Intel Xeon)."]}